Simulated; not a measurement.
{"formula": "Zn2InSbO6", "space_group": "R3", "property": "elastic stiffness", "method": {"name": "r²SCAN, from the stresses under strains of about 1% with the atoms relaxed, at 0 K", "program": "dft", "known_error": "In our tests of r²SCAN on semiconductors and insulators without moments, the bulk modulus was typically 6% from the measured one (167 crystals), and the shear modulus 4%, mostly too high (57)."}, "notes": ["The constants are the independent ones, in Voigt's notation, with x along a and y in the plane of a and b.", "The first three moduli are a polycrystal's, as Hill's means of Reuss's and Voigt's bounds, and they give the sound speeds and the Debye temperature. The hydrostatic bulk modulus is a single crystal's, in the limit of zero pressure. The minimum conductivity is Cahill's estimate of what vibrations alone would carry in the same solid fully disordered, at high temperature, and isn't the crystal's.", "An elastically stable crystal can still have unstable vibrations.", "The values leave out spin–orbit coupling.", "The remaining notes are on the crystal's structure and ground state.", "The gap of an oxide of Zn, Cd, In or tetravalent Sn in r²SCAN is often half the real one."], "structure": {"cell": {"a": 5.281, "c": 14.074}, "sites": [["Zn", "3a", 0, 0, 0], ["Zn", "3a", 0, 0, 0.4951], ["In", "3a", 0, 0, 0.218], ["Sb", "3a", 0, 0, 0.7113], ["O", "9b", 0.0022, 0.7089, 0.6197], ["O", "9b", 0.0271, 0.339, 0.7808]], "relaxed_in": "r²SCAN", "starting_structure": "a calculated one, made by putting other elements into a structure from the Materials Project or the Crystallography Open Database and relaxing it with the learned potential PET-OMat"}, "values": {"bulk_modulus_GPa": 184, "shear_modulus_GPa": 73.7, "young_modulus_GPa": 195, "poisson_ratio": 0.32, "elastically_stable": true, "elastic_constants_GPa": {"C11": 313, "C12": 155, "C13": 120, "C33": 255, "C44": 66.3, "C14": 3.6, "C15": -8.0}, "density_g_per_cm3": 6.79, "hydrostatic_bulk_modulus_GPa": 182, "bulk_modulus_bounds_GPa": [182, 186], "shear_modulus_bounds_GPa": [72.8, 74.6], "universal_anisotropy_index": 0.14, "bulk_over_shear_modulus": 2.5, "young_moduli_along_x_y_z_GPa": [216, 216, 193], "linear_compressibilities_along_x_y_z_per_TPa": [1.49, 1.49, 2.51], "longitudinal_sound_speed_km_per_s": 6.45, "transverse_sound_speed_km_per_s": 3.3, "mean_sound_speed_km_per_s": 3.69, "debye_temperature_K": 489, "minimum_lattice_thermal_conductivity_W_per_m_K": 1.4}, "ground_state": {"method": "r²SCAN", "program": "dft", "energy_above_hull_meV_per_atom": 13, "magnetic_order": "none"}, "run_times": {"this_property": ["r²SCAN relaxation in a fixed cell for the elastic constants, 4 runs (10 atoms, 196 k-points): from 41 s to 59 s (both of those: 4 steps) on 4 vCPUs, summing to 3.6 min."]}}